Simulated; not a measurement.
{"step": "Al(CH3CH(CH2)CH3)2* → Al(CH3CH(CH2)CH3)* + CH3CH(CH2)CH3*", "abbreviations": {"CH3CH(CH2)CH3": "isobutyl, C4H9"}, "face": "NiAl(110)", "about": "Part of a network of reactions for the thermal atomic layer deposition of NiAl on itself. The slab was cut from the crystal at rev-vdW-DF2's lattice (a = 2.881 Å), and is 6.2 Å thick, with its lowest 50% of atoms held and Al and Ni outermost. In rev-vdW-DF2 it had the lowest surface energy of 8 endings of 5 low-index faces that aren't polar, each in its smallest cell, at chemical potentials midway between those of the film's equilibria with its two neighbouring solids. In rev-vdW-DF2's tests of this slab with Cl, CO and an adatom, a finer k-mesh than the energies' moved an energy of adsorption by up to 0.02 eV (1.2%), a wider cell (where the site was the same) by 0.01 eV (1.1%), and more held layers by 0.04 eV (2.9%), where the percentages are of those energies' mean size.", "method": "Plane-wave PAW DFT in our DFT code. rev-vdW-DF2 made the structures and vibrations, from starts that learned potentials proposed, and r²SCAN+rVV10, optB88-vdW and RPBE are single points on those structures. optB88-vdW is close kin to rev-vdW-DF2, so their agreement shows little, and RPBE has no dispersion, so it binds large fragments too weakly. A star marks what is adsorbed. Each fragment is alone in its cell on a clean face, where a film that grows is crowded and rough. Energies are electronic, with no zero-point energy unless they say so. The slab is Al32Ni32, with its lowest 32 atoms held, in a cell of 0.94 nm² by 25 Å, with a dipole correction. Its k-mesh is 2×2 shifted for structures and 3×3 for energies, which are extrapolated from a Gaussian smearing of 0.2 eV. Each energy had a search for lower electronic states. rev-vdW-DF2's also tested for a magnet, and the other methods have spin only where it found one. Wavenumbers are with the slab held still, so by the reduced mass the stretch of a bond to one of its atoms is too low, by up to about half where that atom is much the lighter. Reactants and products are each at their lowest found, and apart, from runs that aren't among those timed here. Atoms count as bonded within 1.22 times the sum of their covalent radii plus 0.1 Å, and hollows of different stacking aren't told apart.", "search": "The learned potential PET-MAD began 18 scans and 40 guesses with the bonds half made, and refined the lowest, which it also tried at 24 other places. Another learned potential climbed from 32 copies of the lowest tops. DFT tried 3 of the lowest paths, and a lower one may exist. Moves between sites and conformers are taken to be faster than the step. One calculator jumped between all these structures, which is the likely cause of any warning on its trajectory's energy.", "known_errors": ["Against 15 barriers of small molecules on Ru, Rh, Ir and NiAl, derived from measurements (three are those of functionals that match molecular beams, one of them RPBE), the mean absolute error was 0.41 eV (46% of the mean size) in rev-vdW-DF2, 0.50 (55%) in r²SCAN+rVV10, 0.35 (39%) in optB88-vdW and 0.16 (18%) in RPBE. On average rev-vdW-DF2 put the 7 from the gas 0.56 eV (77%) too low, the 5 splittings on the surface 0.29 eV (31%) too low and the 3 recombinations 0.28 eV (22%) too high. In rev-vdW-DF2, 29 differences between them of over 0.2 eV (0.87 on average) were 58% off, and 86% had the right sign. So rev-vdW-DF2 missed our pass mark (0.2 eV and 25%, with differences under 50% off and 85% right in sign). RPBE met it. Trends between faces are barely tested. No measured case had a halogen, a precursor or a large ligand, or was on Mo or a silicide.", "In all 26 whole reactions that were checked against tabulated enthalpies (of metal halides, carbonyls and RuO₄), all four methods put the way from the gaseous precursor to the film too far uphill, by a mean 1.6 to 1.9 eV a molecule (47% to 57% of the mean size). Their spread doesn't show this error, and how it's shared among the steps is unknown.", "A random 162 steps were searched again on PET-MAD alone, about three times as hard and from another seed. In rev-vdW-DF2 its top was over 0.1 eV lower (about 14% of a typical barrier) in 24, and that much higher in 11. Only 10 of the lower ones were converged saddles that lead to the products, and those were at most 0.5 eV lower.", "As a test of the program alone, VASP made r²SCAN+rVV10 single points on the same structures for 1099 steps of smaller fragments without spin. Its barriers differed from our DFT code's by a mean 0.004 eV (0.6% of their mean size), and by at most 0.03."], "outcome": "The top is a saddle that was converged on DFT's forces, with a negative curvature along its mode. DFT relaxations from its two sides gave the structures before and after it. Those could stop at 0.05 eV/Å, so either may be a shelf and no true minimum.", "top_above_the_reactants_eV": {"rev-vdW-DF2": 0.48, "r²SCAN+rVV10": 0.39, "optB88-vdW": 0.54, "RPBE": 0.57, "range": "0.18 eV, 36% of their mean size (0.15 eV without RPBE)"}, "reaction_energy_eV": {"rev-vdW-DF2": 0.37, "r²SCAN+rVV10": 0.24, "optB88-vdW": 0.46, "RPBE": 0.24, "range": "0.22 eV, 67% of their mean size (0.22 eV without RPBE)", "signs": "agree"}, "rates": {"about": "By transition-state theory, at kT/h over the highest in free energy of the top and the two sides, with no tunnelling, diffusion or count of equivalent paths. Where two fragments meet, a constant is per site, and is to be multiplied by both coverages. The adsorbate's atoms vibrate harmonically on a rigid slab, with imaginary modes and those under 50 cm⁻¹ raised to that, which understates the entropy of what is loosely bound.", "°C": [200, 300, 400], "forward": {"rev-vdW-DF2_zero_point_change_to_the_top_eV": -0.01, "rev-vdW-DF2_prefactor_over_the_top_at_300_°C_per_s": "5.7e+11", "log10_rate_constant_per_s": {"rev-vdW-DF2": [6.7, 7.6, 8.2], "r²SCAN+rVV10": [7.7, 8.4, 8.9], "optB88-vdW": [6.1, 7.1, 7.8], "RPBE": [5.8, 6.9, 7.6], "range": [1.9, 1.5, 1.3], "range_without_RPBE": [1.6, 1.3, 1.1]}}, "backward": {"rev-vdW-DF2_zero_point_change_to_the_top_eV": -0.01, "rev-vdW-DF2_prefactor_over_the_top_at_300_°C_per_s": "8.1e+11", "log10_rate_constant_per_s": {"rev-vdW-DF2": [10.8, 11.0, 11.1], "r²SCAN+rVV10": [10.4, 10.7, 10.9], "optB88-vdW": [11.1, 11.3, 11.4], "RPBE": [8.6, 9.2, 9.6], "range": [2.5, 2.1, 1.8], "range_without_RPBE": [0.7, 0.6, 0.5]}}}, "in_rev-vdW-DF2": {"apart": {"Al(CH3CH(CH2)CH3)2*": "Al to 2 Al and 2 Ni", "Al(CH3CH(CH2)CH3)*": "Al to 2 Al and 2 Ni", "CH3CH(CH2)CH3*": "C to 1 Al and 1 Ni"}, "along_the_path": {"before": {"eV_against_the_top_on_the_structures_mesh": -0.48, "parting_Al1–C15_Å": 2.02, "bonded": "Al to 2 Al and 2 Ni"}, "top": {"eV_against_the_top_on_the_structures_mesh": 0.0, "parting_Al1–C15_Å": 3.13, "bonded": "Al to 2 Al and 2 Ni; C to 1 Al"}, "after": {"eV_against_the_top_on_the_structures_mesh": 0.0, "parting_Al1–C15_Å": 3.31, "bonded": "Al to 2 Al and 2 Ni; C to 1 Al"}}, "at_the_top": {"bonds_to_the_slab_Å": {"Al1–Ni(s)": [2.36, 2.39], "Al1–Al(s)": [2.76, 2.77], "C15–Al(s)": [2.11]}, "own_bonds_Å": {"Al1–C2": 1.97, "C2–C5": 1.54, "C5–C7": 1.53, "C5–C11": 1.53, "C15–C18": 1.54, "C18–C20": 1.53, "C18–C24": 1.53}, "bader_charge_e": 0.18, "bader_charges_e": {"Al1": 1.57, "C2": -0.69, "C5": 0.09, "C7": 0.01, "C11": 0.03, "C15": -0.63, "C18": 0.07, "C20": 0.02, "C24": 0.02}, "work_function_eV": {"clean": 4.89, "with_it": 4.22}, "d_band_centre_of_the_bonded_atoms_when_clean_eV": -1.53, "largest_move_of_a_slab_atom_Å": 0.17, "wavenumbers_cm-1": "13 29 37 50 60 77 86 100 139 147 162 173 211 230 240 250 271 296 360 362 384 399 420 508 552 620 639 801 805 892 901 915 930 935 939 983 990 1047 1052 1135 1141 1154 1155 1165 1186 1279 1286 1301 1304 1341 1344 1347 1363 1365 1384 1425 1430 1432 1438 1442 1447 1448 1453 2537 2756 2872 2874 2888 2910 2911 2915 2928 2949 2969 2973 2977 2988 2989 2993 2994 3000", "structure_Å": "Al1 0.00 0.00 1.78; C2 -0.27 0.29 3.71; H3 -1.20 0.89 3.76; H4 -0.53 -0.68 4.17; C5 0.82 1.01 4.53; H6 1.75 0.41 4.47; C7 1.11 2.40 3.98; H8 1.85 2.93 4.60; H9 1.50 2.36 2.95; H10 0.19 3.01 3.96; C11 0.42 1.09 6.01; H12 0.23 0.09 6.43; H13 -0.50 1.68 6.13; H14 1.21 1.56 6.61; C15 2.76 -1.46 2.00; H16 2.52 -0.59 2.65; H17 3.86 -1.25 1.79; C18 2.72 -2.77 2.80; H19 2.80 -3.61 2.08; C20 3.91 -2.87 3.75; H21 3.89 -3.81 4.33; H22 4.87 -2.83 3.20; H23 3.91 -2.03 4.47; C24 1.41 -2.95 3.56; H25 0.53 -2.88 2.89; H26 1.37 -3.93 4.05; H27 1.29 -2.17 4.33; Al(s) -1.72 1.11 -0.08; Al(s) 1.75 -1.38 0.15; Ni(s) 0.82 1.04 -0.17; Ni(s) -0.77 -1.25 -0.10"}}, "doubts": ["Some of these results are doubtful; see the notes after them."], "notes_on_the_results": {"doubts": ["On a rigid slab the saddle has no imaginary mode, so its lowest one is left out of the rates."]}, "run_times": ["a search for a fragment's poses with the learned potential PET-MAD (91 atoms): 881 s on 16 vCPUs (AMD EPYC).", "a search for a step's saddles with the learned potential PET-MAD (91 atoms): 551 s on 16 vCPUs (AMD EPYC).", "rev-vdW-DF2 search for a saddle and its ends in our DFT code, with the learned potential PET-MAD choosing the steps (91 atoms): 740 s on 16 vCPUs (AMD EPYC).", "rev-vdW-DF2 relaxation of a slab in our DFT code (64 atoms): 23 s on 16 vCPUs (AMD EPYC).", "rev-vdW-DF2 single point on a slab in our DFT code, with a search for lower electronic states, 3 runs (64 to 91 atoms): 12 to 255 s each on 16 vCPUs (AMD EPYC, Intel Xeon).", "r²SCAN+rVV10 single point on a slab in our DFT code, with a search for lower electronic states, 2 runs (64 to 91 atoms): 68 to 156 s each on 16 vCPUs (AMD EPYC).", "optB88-vdW single point on a slab in our DFT code, with a search for lower electronic states, 2 runs (64 to 91 atoms): 25 to 60 s each on 16 vCPUs (AMD EPYC).", "RPBE single point on a slab in our DFT code, with a search for lower electronic states, 2 runs (64 to 91 atoms): 17 to 54 s each on 16 vCPUs (AMD EPYC, Intel Xeon).", "searches for saddles and their ends with a learned potential, and not DFT (91 atoms): 30 s on one shared H100.", "rev-vdW-DF2 force constants of an adsorbate by finite differences in our DFT code, 5 runs (91 atoms): 379 to 608 s each on 16 vCPUs (AMD EPYC)."]}